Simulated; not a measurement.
{"formula": "LaGaOS2", "space_group": "Pbcm", "property": "electronic permittivity and Born charges", "method": {"name": "HSE06 perturbation theory, with the ions held, on the structure from r²SCAN", "program": "dft", "known_error": "In our tests of HSE06 on 19 crystals without moments, the electronic permittivity was typically 2% from the measured one, and at worst 35% too low."}, "notes": ["Those differ slightly, which adds to the error of any difference between the runs, and can by itself fail a check.", "The indices and the reflectance, at normal incidence, hold well below the gap and above the vibrations, and the polarisability is by Clausius and Mossotti's relation. A single permittivity is a mean over directions, and the single index and the reflectance follow from the mean electronic permittivity. The principal indices are listed lowest first, and the birefringence is their spread.", "Tensors have x along a and y in the plane of a and b, and a Born tensor is that of the atom at its site's listed position, with a row for each direction of the field. An element's sites are numbered in the structure's order.", "The structure's stability wasn't tested in HSE06.", "The remaining notes are on the crystal's structure and ground state.", "A real form can lie above another if it is made at high pressure or temperature. DFT can also misrank two forms, as r²SCAN puts rutile above anatase, and hcp Co above bcc.", "The gap in r²SCAN is typically 20 to 30% too narrow, by our tests."], "caution": "Some of these results are doubtful; see the notes after them.", "structure": {"cell": {"a": 5.791, "b": 11.51, "c": 5.574}, "sites": [["La", "4d", 0.1501, 0.1075, 0.25], ["Ga", "4d", 0.4815, 0.8351, 0.25], ["O", "4c", 0.3758, 0.25, 0], ["S", "4d", 0.0999, 0.8452, 0.25], ["S", "4d", 0.3427, 0.5096, 0.25]], "relaxed_in": "r²SCAN", "starting_structure": "a calculated one from the Materials Project"}, "values": {"electronic_permittivity": 5.92, "refractive_index": 2.43, "principal_refractive_indices": [2.379, 2.4, 2.517], "birefringence": 0.138, "reflectance_below_the_gap": 0.174, "electronic_polarisability_Å3_per_formula_unit": 13.8, "electronic_permittivity_tensor": [[6.34, 0, 0], [0, 5.66, 0], [0, 0, 5.76]], "born_charges_e": [{"site": "La", "mean": 4.41, "tensor": [[4.44, -0.04, 0], [0.19, 4.45, 0], [0, 0, 4.35]]}, {"site": "Ga", "mean": 2.93, "tensor": [[3.22, 0.22, 0], [-0.18, 3.01, 0], [0, 0, 2.57]]}, {"site": "O", "mean": -2.78, "tensor": [[-2.52, 0, 0], [0, -3.04, -0.29], [0, -0.32, -2.78]]}, {"site": "S1", "mean": -2.2, "tensor": [[-2.19, -0.43, 0], [-0.4, -2.4, 0], [0, 0, -2.02]]}, {"site": "S2", "mean": -2.37, "tensor": [[-2.94, 0.25, 0], [0.26, -2.03, 0], [0, 0, -2.13]]}]}, "ground_state": {"method": "r²SCAN", "program": "dft", "energy_above_hull_meV_per_atom": 13, "magnetic_order": "none"}, "notes_on_the_results": {"notes": ["The field's k-mesh was a little too coarse. So HSE06's response is corrected by two thirds of the change that r²SCAN shows from that mesh to a converged one, since HSE06's electronic permittivity changed by about that share in our tests. Uncorrected, the mean electronic permittivity is 5.87.", "The remaining notes are on the crystal's structure and ground state.", "The crystal lies 13 meV per atom above another structure of this formula, one built by analogy with a form of LaGaOSe₂, in space group Pca2_1."]}, "run_times": {"this_property": ["HSE06 single point (20 atoms, 18 k-points): 23 s on 16 vCPUs (AMD EPYC).", "HSE06 DFPT permittivity and Born charges with their ground state (20 atoms, 18 k-points): 11 min on 32 vCPUs (AMD EPYC).", "r²SCAN DFPT permittivity and Born charges with their ground state (20 atoms, 18 k-points): 68 s on 16 vCPUs (AMD EPYC).", "r²SCAN DFPT permittivity and Born charges with their ground state (20 atoms, 48 k-points, further k-points of its own for the field's response): 25 s on 16 vCPUs (AMD EPYC).", "Together these used 6.6 vCPU-hours."]}}